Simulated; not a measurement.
{"formula": "Pt5Cu3", "space_group": "Cmmm", "property": "optical response and colour of a metal", "method": {"name": "r²SCAN", "program": "dft", "known_error": "In our tests on 21 metals, its reflectance near 633 nm missed the measured one by 4 percentage points in the median, but by 19 to 28 in copper, TiN and AuAl₂, and in an earlier test by 38 in VN."}, "notes": ["The spectrum is that of independent particles, without local fields or spin–orbit coupling. The free electrons' damping isn't calculated, but taken as 0.1 eV. The transitions between bands are smeared by 0.1 eV, and their lifetimes, which would smooth peaks and dips, are left out.", "A reflectance is a flat surface's at normal incidence, and the colour is that of its mirror reflection in daylight. They and ε are means over polarisations. The film is free-standing and has that mean ε, and the sunlight is AM1.5G. The sphere is far smaller than the wavelength, and a value for a range is a mean over photon energy.", "r²SCAN puts the filled d bands of Cu too high, so any transitions from them begin too low, in a true metal by some tenths of an eV.", "The lowest plasmon is taken as the first energy at which ε₁ rises through zero with an ε₂ under 2, or under 5 if that zero is sharp. The strongest peak of energy loss can lie far higher. Over 8 eV ε₁ often grazes zero, so the plasmon can be many eV wide, and another zero could have counted. Its energy hasn't been tested against measurement."], "caution": "The crystal's structure or ground state is in some doubt; see the notes after the results.", "structure": {"cell": {"a": 7.462, "b": 7.803, "c": 3.844}, "sites": [["Pt", "2a", 0, 0, 0], ["Pt", "4e", 0.25, 0.25, 0], ["Pt", "4h", 0.2597, 0, 0.5], ["Cu", "2b", 0.5, 0, 0], ["Cu", "4j", 0, 0.2486, 0.5]], "relaxed_in": "r²SCAN", "starting_structure": "a calculated one from the Alexandria database"}, "values": {"unscreened_plasma_energy_of_free_electrons_eV": 5.43, "least_unscreened_plasma_energy_over_polarisations_eV": 5.15, "polarisation_of_plasmon_and_onset": "none, as they are those of the mean ε", "lowest_plasmon_eV": 22.42, "interband_onset_eV": null, "reflectance_percent": {"450 nm": 64, "550 nm": 69, "633 nm": 72, "650 nm": 73}, "permittivity_at_633_nm": {"ε1": -17, "ε2": 20}, "interband_ε2": {"0.5 eV": 172, "0.75 eV": 74, "1 eV": 44, "1.25 eV": 34, "1.5 eV": 28, "2 eV": 19, "3 eV": 11, "5 eV": 4.7}, "plasmonic_quality_−ε1/ε2_at_633_nm": 0.84, "colour_CIELAB": {"L*": 86, "a*": 1, "b*": 4, "C*": 4}, "sunlight_absorbed_by_an_opaque_piece_percent": 25, "daylight_through_a_10_nm_film_percent": 22, "width_of_hyperbolic_range_eV": 0.0, "absorption_of_a_small_sphere_in_water_um2_per_um3": {"400 to 700 nm": 15, "700 to 1350 nm": 2.8}, "mean_interband_ε2_from_800_to_2500_nm": 59}, "ground_state": {"method": "r²SCAN", "program": "dft", "energy_above_hull_meV_per_atom": 27, "magnetic_order": "none"}, "notes_on_the_results": {"notes": ["The free electrons' plasma energy is 5.43 eV (5.2 along a, 5.6 along b and 5.6 along c). The mean ε₁ first rises through zero at 5.75 eV, but with an ε₂ of 4.2 that is too damped to count as a plasmon. With such a loss a zero counts only if its width is under a fifth of its energy, and this one's width is 3.76 eV. The lowest zero that is sharp, or has little loss, is the plasmon at 22.42 eV.", "The mean ε₂ of the transitions between bands is already over 1 at 0.3 eV, the lowest energy that is looked at, so no onset is given. A clear window, in which it stays under 1 just above the plasmon, is looked for only where the plasmon lies under 5 eV.", "At 633 nm, depending on the polarisation, it reflects 70% along a, 74% along b and 73% along c, a contrast of 4 points.", "The absorption of a small sphere of it in water has no strong, clear peak between 0.5 and 5 eV, but rises to 102 μm² per μm³ by 5 eV. The sphere's plasmon needs ε₁ near −3.5 and a small ε₂.", "From 6.24 eV to 7.02 eV, ε₁ is negative for one polarisation and positive for another, and that is the widest of several such stretches. But to count as hyperbolic it has to be larger in size than ε₂ in both, and no such range is 0.05 eV wide. Within that stretch it comes nearest at 6.89 eV, where ε is 0.18 + 4.1i along a, −0.14 + 4.2i along b and −0.17 + 4.0i along c.", "The remaining notes are on the crystal's structure and ground state.", "Another structure of this formula, one from Alexandria in space group R-3m, lies 25 meV per atom below the crystal."]}, "run_times": {"this_property": ["r²SCAN single point with independent-particle optics (8 atoms, 512 k-points, 137 bands, k·p interpolation between the k-points): 3.3 min on 4 vCPUs (Intel Xeon)."]}}